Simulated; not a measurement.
{"formula": "La2AuAl7", "space_group": "P-4m2", "property": "electric field gradients and quadrupole couplings", "method": {"name": "r²SCAN", "program": "dft", "known_error": "These runs use's own PAW data, which differ from the ground state's."}, "notes": ["The gradients are for atoms at rest. Vzz is the tensor's principal value of largest size. A coupling is the size of eQVzz/h, for the isotope's tabulated quadrupole moment Q (Stone, IAEA, INDC(NDS)-0833, 2021). A site's number counts its element's sites in the structure's order.", "Spin–orbit coupling is left out, which can move the gradients at and beside Au. In our tests it moved some heavy elements' by next to nothing, and Bi's in Bi₂Se₃ by over half."], "caution": "Some of these results are doubtful; see the notes after them.", "values": {"sites": {"La": {"Vzz_1e21_V_per_m2": 3.21, "asymmetry": 0.37, "isotope": "139La", "quadrupole_coupling_size_MHz": 16.0, "highest_NQR_line_MHz": 3.38}, "Au": {"Vzz_1e21_V_per_m2": -13.4, "asymmetry": 0.0, "Vzz_axis": "along c", "isotope": "197Au", "quadrupole_coupling_size_MHz": 177, "highest_NQR_line_MHz": 88.5}, "Al1": {"Vzz_1e21_V_per_m2": -2.35, "asymmetry": 0.0, "isotope": "27Al", "quadrupole_coupling_size_MHz": 8.31, "highest_NQR_line_MHz": 2.49}, "Al2": {"Vzz_1e21_V_per_m2": -2.02, "asymmetry": 0.0, "isotope": "27Al", "quadrupole_coupling_size_MHz": 7.18, "highest_NQR_line_MHz": 2.15}, "Al3": {"Vzz_1e21_V_per_m2": -2.05, "asymmetry": 0.0, "isotope": "27Al", "quadrupole_coupling_size_MHz": 7.27, "highest_NQR_line_MHz": 2.18}, "Al4": {"Vzz_1e21_V_per_m2": 0.21, "asymmetry": 0.82, "isotope": "27Al", "quadrupole_coupling_size_MHz": 0.753, "highest_NQR_line_MHz": 0.205}, "Al5": {"Vzz_1e21_V_per_m2": 0.24, "asymmetry": 0.69, "isotope": "27Al", "quadrupole_coupling_size_MHz": 0.843, "highest_NQR_line_MHz": 0.235}}}, "structure": {"cell": {"a": 4.36, "c": 11.018}, "sites": [["La", "2g", 0, 0.5, 0.2504], ["Au", "1a", 0, 0, 0], ["Al", "1b", 0.5, 0.5, 0], ["Al", "1c", 0.5, 0.5, 0.5], ["Al", "1d", 0, 0, 0.5], ["Al", "2g", 0, 0.5, 0.6377], ["Al", "2g", 0, 0.5, 0.8699]], "relaxed_in": "r²SCAN", "starting_structure": "a calculated one from the Alexandria database"}, "ground_state": {"method": "r²SCAN", "program": "dft", "energy_above_hull_meV_per_atom": 38, "magnetic_order": "none"}, "notes_on_the_results": {"notes": ["By Löwdin's projections in the DFT code, Au's d orbitals hold 9.55 electrons, and dxy + dx²−y² − (dxz + dyz)/2 − dz² is 0.00, with z along the axis of Vzz. These counts move charge from anions to cations, so they compare only between sites with like neighbours, and to about 0.03 electron. A positive imbalance makes Vzz more positive, but uneven p orbitals, which aren't counted, often outweigh it.", "The gradient at Au is less sure than the known error says. Those of linear gold(I) were 11 to 38% too small, and those of square-planar gold(III) up to 1.9 mm/s off, most of all where the measured one is near zero.", "At La, Al1, Al2, Al3, Al4 and Al5, a coarser mesh of k-points may change the gradient by up to a quarter, or by 0.04 × 10²¹ V/m² where it is small.", "Where the asymmetry is near 1, Vzz's sign and axis say little.", "The remaining notes are on the crystal's structure and ground state.", "The crystal lies 38 meV per atom above another structure of this formula, one built by analogy with a form of La₂AuGa₇, in space group P4mm."]}, "run_times": {"this_property": ["r²SCAN single point with electric field gradients (10 atoms, 1,960 k-points): 1.8 min on 4 vCPUs (Intel Xeon).", "r²SCAN single point with electric field gradients on a coarser k-mesh as a check (10 atoms, 968 k-points): 26 s on 4 vCPUs (Intel Xeon).", "r²SCAN single point (10 atoms, 384 k-points): 33 s on 4 vCPUs (Intel Xeon).", "Together these used 11 vCPU-minutes."]}}